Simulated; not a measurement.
{"title": "Selective deposition: the packing of a layer of imidazole on bare TiN(100)", "series": [{"series": "Selective deposition: a layer of imidazole on each surface", "what_changes": "the surface"}, {"series": "Selective deposition: a layer of each inhibitor on bare TiN(100)", "what_changes": "the inhibitor"}], "layer": "a layer of C₃H₃N₂ from imidazole, held by N–Ti bonds", "equation": "imidazole → C₃H₃N₂* + ½ H₂", "notation": "A star marks what is bound to the surface.", "method": {"slab": "The slab was cut from the bulk crystal, with 4 atomic layers. The lowest 2 are held at the bulk's places. Its pattern was then repeated in a wider cell. For this record DFT relaxed all but the 80 held atoms of the slab's 160 (Ti₈₀N₈₀), in a periodic cell of 13.36 by 13.36 Å at 90° (1.78 nm²) that is 25 Å high.", "dft": "Plane-wave PAW DFT, with a cutoff of 510 eV (around which the plane waves fade out), a 2×2 mesh of k-points shifted from Γ by 0.5 and 0.5 of a step, Gaussian smearing of 0.2 eV and a dipole correction. Each gas is one molecule in a box, at the same cutoff. Structures were converged on r²SCAN+rVV10's own forces, nearly always to 0.04 eV/Å, and to 0.1 unless a doubt says otherwise, by our optimiser, in which a learned potential only chooses the next point. Each energy is then a single point with a search for lower electronic states, magnetic ones included. The values in optB88-vdW, rev-vdW-DF2 and RPBE are such single points on r²SCAN+rVV10's structures, and not those methods' own minima or saddles. RPBE has no dispersion term, so can put a state that dispersion binds, as it does a large adsorbed molecule, far too high.", "form": "Its form is the product of a first reaction on the clean face: scission of its N–H bond at the face's N. Our rule on r²SCAN+rVV10's rates picked it as the likeliest to last, of the forms that were calculated. The hydrogen that it leaves on the face is taken to go as H₂, with no barrier calculated. The fragment may well go on to lose more, which this layer leaves out.", "search": "Molecules were added one at a time, from 789 starts in all, which the potential PET-MAD (PET-MAD-S 1.6, learned from r²SCAN without spin), with D3(BJ) added, relaxed and ranked. The molecules could change their sites, and evenly spaced starts were tried too. The best were also annealed from 450 K with a second learned potential. At each listed coverage DFT took a few steps from the best few of each search, and relaxed the lowest. A lower packing may exist."}, "known_errors": ["This method's transition states missed our check against measurements: r²SCAN+rVV10 put 18 of 19, mostly of small molecules on silicon and metals, lower against the gas than experiments do, and was off by 0.38 eV on average (76% of their mean size, or 3.7 decades in a rate at 250 °C), and rev-vdW-DF2 by 0.30 eV (59%). A second check judged r²SCAN+rVV10's mean errors by pass marks that we fixed beforehand. Its measurements are mostly of small molecules, and its desorptions mostly of weakly bound ones, near 200 K. The 55 free-energy barriers to desorption from metals were 22% off, mostly too high, which passes, but is no better than guessing one value for all (rev-vdW-DF2 was 30% off, mostly too low, and misses). Without Au and Ag r²SCAN+rVV10's error is 32%, which would miss. The 31 on bare oxides and graphite were 18% off, which passes (rev-vdW-DF2 was 29% off, and misses). The 20 prefactors of desorption were 1.5 decades off, mostly too high, which only just passes, but is no better than guessing one value for all. The 16 free-energy barriers to a first reaction on metals were 26% off, mostly too low, which misses (rev-vdW-DF2 was 26% off, mostly too low, and misses). The 14 free-energy barriers to a layer's decomposition on metals were 51% off, mostly too high, which misses, and is no better than guessing one value for all (rev-vdW-DF2 was 50% off, and misses). The worst was four times too high, in a perfect layer that left its fragments no free site, and 3 more layers gave no value. The 10 chances that a precursor reacts at a collision were 4.2 decades off, too high in 8, which misses, and is no better than guessing one value for all (rev-vdW-DF2 was 4.0 decades off, too high in 8, and misses). About half of those references are our estimates from the dose that saturates a face, whereas the calculation is for its best site. The 12 chances that H₂ or CH₄ reacts at a collision with a metal were 1.6 decades off, too high in 12, which passes (rev-vdW-DF2 was 1.0 decades off, too high in 10, and passes). The 43 full layers' densities were 27% off, which misses. On metals the outcome was right for 42 of 43 molecules that react on heating, and 18 of 27 that leave whole, which misses. Another 5 of its slowest cases hadn't ended. No rate was checked for a precursor of Mo, Ru or Hf, on a native oxide, or for any precursor on a layer.", "Of 30 random early layers that were searched again, twice as hard and from another seed, 28 (nine on conductors) were compared in r²SCAN+rVV10, as the other two had since been given another form. The full layer's count changed in 10 (36%), by one molecule in seven and by two in three, so its density is rough. At the same coverage the mean energy of adding moved by 0.05 eV on average (4% of its mean size), either way. The first molecule's moved by over 0.1 eV in five, and by 0.69 eV (32%) at most.", "Every molecule takes one form, that of the first on the clean face, and counts only if it lies about as close to the face as that. Later reactions, such as further bonds to the face or cross-links, are left out, as are the barriers to adding each molecule. The cell holds a whole number of molecules, so the density comes in steps of 0.56 per nm². A real layer has disorder and gaps that so small a cell can't show.", "Energies are electronic ones, extrapolated to no smearing, with no zero-point, thermal or entropy terms and no spin–orbit coupling. They hold for this slab and coverage, and the slab's size wasn't varied for this case.", "These are calculated steps on ideal slabs, and no forecast of whether or where a film grows, even where the methods agree. A rule that we built on such steps called 22 of 50 published cases of selective deposition rightly (44%), where always saying “no selectivity” gets 25."], "coverages": {"about": "An energy of adding is the equation's, for each molecule that was added since the row before, and is negative where that is favourable. Heights are those of each molecule's top atom above the clean face's four highest heavy atoms. The hidden share and the widest opening (a circle's diameter) are of the molecules' van der Waals spheres, seen from straight above. The spacing is the mean distance to the nearest molecule's foot. Charges are Bader's, for each molecule's largest fragment. All but the energies are r²SCAN+rVV10's.", "in_order": [{"molecules": 0, "per_nm2": 0.0, "dipole_e_Å": -0.25, "work_function_eV": 2.81}, {"molecules": 1, "per_nm2": 0.6, "energy_of_adding_eV": {"r²SCAN+rVV10": -1.32, "rev-vdW-DF2": -1.05, "optB88-vdW": -1.2, "RPBE": -0.12}, "bonds_to_the_face": {"N–Ti": {"for_each_molecule": 1.0, "mean_Å": 2.25}}, "heights_Å": [3.2], "spacing_Å": 13.4, "hidden_share": 0.15, "widest_opening_Å": 12.4, "charge_e": -0.74, "dipole_e_Å": -0.78, "work_function_eV": 3.33}, {"molecules": 2, "per_nm2": 1.1, "bonds_to_the_face": {"N–Ti": {"for_each_molecule": 2.0, "mean_Å": 2.53}}, "heights_Å": [2.6, 2.6], "spacing_Å": 6.6, "hidden_share": 0.3, "widest_opening_Å": 8.8, "charge_e": -0.74, "dipole_e_Å": -1.02, "work_function_eV": 3.56}, {"molecules": 3, "per_nm2": 1.7, "bonds_to_the_face": {"N–Ti": {"for_each_molecule": 1.3, "mean_Å": 2.43}}, "heights_Å": [2.6, 2.7, 3.2], "spacing_Å": 4.9, "hidden_share": 0.44, "widest_opening_Å": 8.3, "charge_e": -0.72, "dipole_e_Å": -1.44, "work_function_eV": 3.97}, {"molecules": 4, "per_nm2": 2.2, "bonds_to_the_face": {"C–Ti": {"for_each_molecule": 0.2, "mean_Å": 2.67}, "N–Ti": {"for_each_molecule": 1.5, "mean_Å": 2.38}}, "heights_Å": [2.6, 2.7, 3.1, 4.3], "spacing_Å": 5.1, "hidden_share": 0.57, "widest_opening_Å": 4.8, "charge_e": -0.69, "dipole_e_Å": -1.86, "work_function_eV": 4.39}, {"molecules": 6, "per_nm2": 3.4, "bonds_to_the_face": {"N–Ti": {"for_each_molecule": 1.0, "mean_Å": 2.18}}, "heights_Å": [2.8, 2.8, 2.8, 4.0, 5.2, 5.2], "spacing_Å": 4.3, "hidden_share": 0.75, "widest_opening_Å": 3.8, "charge_e": -0.65, "dipole_e_Å": -2.72, "work_function_eV": 5.24}, {"molecules": 7, "per_nm2": 3.9, "is": "the full layer", "bonds_to_the_face": {"N–Ti": {"for_each_molecule": 1.3, "mean_Å": 2.26}, "C–Ti": {"for_each_molecule": 0.3, "mean_Å": 2.59}}, "heights_Å": [2.6, 2.7, 2.8, 4.2, 4.2, 5.1, 5.3], "spacing_Å": 4.2, "hidden_share": 0.88, "widest_opening_Å": 1.6, "charge_e": -0.63, "dipole_e_Å": -2.84, "work_function_eV": 5.37}, {"molecules": 8, "per_nm2": 4.5, "is": "one more than the full layer", "bonds_to_the_face": {"N–Ti": {"for_each_molecule": 1.1, "mean_Å": 2.11}}, "heights_Å": [2.6, 3.6, 3.9, 5.0, 5.1, 5.1, 5.1, 5.2], "spacing_Å": 4.2, "hidden_share": 0.89, "widest_opening_Å": 2.3, "charge_e": -0.59, "dipole_e_Å": -3.51, "work_function_eV": 6.04}]}, "full_layer": {"criterion": "By our own criterion the layer is full once further molecules would each gain over 0.6 eV less than the first, on average. That is, roughly and within bounds of our own, how much more weakly a molecule could bind and still be taken up and stay at 200 °C.", "molecules": 7, "per_nm2": 3.9, "count_by_each_method_among_the_listed_coverages": {"r²SCAN+rVV10": 7, "rev-vdW-DF2": 7, "optB88-vdW": 7, "RPBE": 7}}, "values": [{"quantity": "the energy of adding the first molecule", "eV": {"r²SCAN+rVV10": -1.32, "rev-vdW-DF2": -1.05, "optB88-vdW": -1.2, "RPBE": -0.12}, "agreement": "The slab's 3 methods with dispersion agree on the sign, and span 0.27 eV, or 20% of r²SCAN+rVV10's value. RPBE, without dispersion, has the same sign as r²SCAN+rVV10."}, {"quantity": "the mean energy of adding a molecule, up to the full layer", "eV": {"r²SCAN+rVV10": -1.14, "rev-vdW-DF2": -0.9, "optB88-vdW": -1.08, "RPBE": 0.2}, "agreement": "The slab's 3 methods with dispersion agree on the sign, and span 0.24 eV, or 21% of r²SCAN+rVV10's value. RPBE, without dispersion, has the opposite sign to r²SCAN+rVV10."}], "notes": ["On a 3×3 mesh of k-points, r²SCAN+rVV10 moves the first molecule's energy by -0.05 eV (4%).", "On a 3×3 mesh of k-points, r²SCAN+rVV10 moves the full layer's mean energy by -0.03 eV (2%)."], "structure": {"about": "The full layer as r²SCAN+rVV10 relaxed it, in Å, without the hydrogens on carbon. The vacuum lies along +z.", "cell_in_the_plane": [[13.36, 0.0], [0.0, 13.36]], "molecules": ["C 6.40 3.23 15.14; C 6.30 4.38 15.91; N 5.08 4.95 15.73; C 4.46 4.16 14.86; N 5.21 3.07 14.46", "C 1.56 9.82 14.71; C 0.20 9.93 14.93; N -0.38 8.69 14.87; C 0.67 7.87 14.68; N 1.87 8.48 14.54", "C 4.45 13.11 15.38; C 4.76 12.60 16.61; N 4.77 11.23 16.56; C 4.45 10.95 15.31; N 4.23 12.05 14.52", "C 6.17 7.87 15.13; C 6.93 8.74 15.88; N 8.26 8.50 15.66; C 8.27 7.50 14.79; N 7.02 7.05 14.43", "C -0.25 3.04 14.83; C -0.72 1.73 14.81; N 0.35 0.88 14.61; C 1.40 1.72 14.56; N 1.11 3.03 14.64", "C 9.03 11.39 14.82; C 7.72 11.86 14.82; N 7.73 13.22 14.61; C 9.04 13.51 14.53; N 9.89 12.45 14.59", "C 11.17 6.00 15.46; C 10.86 5.46 16.69; N 10.11 4.32 16.53; C 9.98 4.19 15.23; N 10.60 5.18 14.50"], "atoms_of_the_face_that_they_are_bonded_to": "Ti 0.01 0.01 12.38; Ti 1.32 10.69 12.31; Ti 4.03 12.02 12.47; Ti 6.71 0.03 12.36; Ti 9.36 1.34 12.21; Ti 2.66 8.02 12.40; Ti 10.70 12.05 12.38; Ti 1.34 3.98 12.35; Ti 6.68 6.66 12.44; Ti 5.32 2.65 12.43; Ti 10.69 5.32 12.45"}, "run_times": ["search for a layer's packing with the learned potential PET-MAD and D3(BJ), 11 runs (168 to 248 atoms): 535 to 1,413 s each on 32 vCPUs (AMD EPYC).", "r²SCAN+rVV10 relaxation, with the learned potential PET-MAD choosing the steps, 3 runs (160 to 208 atoms): 111 to 1,132 s each on 16 vCPUs (AMD EPYC, Intel Xeon).", "r²SCAN+rVV10 single point, with a search for lower electronic states, 13 runs (160 to 248 atoms): 895 to 4,597 s each on 16 vCPUs (AMD EPYC, Intel Xeon).", "anneals by molecular dynamics, and relaxations with a learned potential, and not DFT, 10 runs (168 to 248 atoms): 132 to 174 s each on one shared H100.", "r²SCAN+rVV10 start of a relaxation, with the learned potential PET-MAD choosing the steps, 49 runs (168 to 248 atoms): 131 to 2,064 s each on 16 vCPUs (AMD EPYC, Intel Xeon).", "r²SCAN+rVV10 relaxation of a molecule in the DFT code, with the learned potential PET-MAD choosing the steps, 2 runs (2 to 9 atoms): 13 to 62 s each on 8 vCPUs (AMD EPYC, Intel Xeon).", "r²SCAN+rVV10 single point of a molecule in the DFT code, with a search for lower electronic states, 2 runs (2 to 9 atoms): 14 to 71 s each on 8 vCPUs (AMD EPYC, Intel Xeon).", "search for a layer's weakest molecule with the learned potential PET-MAD and D3(BJ) (216 atoms): 227 s on 16 vCPUs (AMD EPYC).", "rev-vdW-DF2 single point, with a search for lower electronic states, 9 runs (160 to 224 atoms): 242 to 957 s each on 16 vCPUs (AMD EPYC, Intel Xeon).", "optB88-vdW single point, with a search for lower electronic states, 9 runs (160 to 224 atoms): 267 to 1,708 s each on 16 vCPUs (AMD EPYC, Intel Xeon).", "RPBE single point, with a search for lower electronic states, 9 runs (160 to 224 atoms): 406 to 1,425 s each on 16 vCPUs (AMD EPYC, Intel Xeon).", "rev-vdW-DF2 single point of a molecule in the DFT code, with a search for lower electronic states, 2 runs (2 to 9 atoms): 14 to 18 s each on 8 vCPUs (AMD EPYC).", "optB88-vdW single point of a molecule in the DFT code, with a search for lower electronic states, 2 runs (2 to 9 atoms): 14 to 19 s each on 8 vCPUs (AMD EPYC).", "RPBE single point of a molecule in the DFT code, with a search for lower electronic states, 2 runs (2 to 9 atoms): 7 to 11 s each on 8 vCPUs (AMD EPYC).", "r²SCAN+rVV10 single point, with a search for lower electronic states, 3 runs (160 to 216 atoms): 867 to 2,232 s each on 32 vCPUs (AMD EPYC, Intel Xeon)."]}